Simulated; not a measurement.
{"material": "AlN with Y on 8.33% of the cation sites, as a (0001) film at +1% biaxial strain", "series": ["AlN with 4 X on cation sites, in a cell of 48 formula units, as a film at +1% strain: the element X changes", "AlN with 4 Y on cation sites, in a cell of 48 formula units, as a film: the strain changes", "Wurtzites with 4 Y on cation sites, in a cell of 48 formula units, as a film at +1% strain: the host changes", "AlN with n Y on cation sites, in a cell of 48 formula units, as a film at +1% strain: the number n changes"], "method": "Plane-wave PAW DFT in our DFT code, with static nuclei, in a neutral periodic cell of 48 formula units, Al44Y4N48. Structures were searched with the learned potential PET-MAD, which also proposed the steps, and relaxed on r²SCAN+rVV10's forces at the k-point (¼, ¼, ¼). Values in r²SCAN, PBEsol and LDA are each relaxed again in that functional, on its own lattice, and HSE06's are single points on the r²SCAN+rVV10 structures. Energies, gaps and charges are taken on four k-points that include Γ, after a search for lower electronic states, which also tries spin in the main method, and in the others if the gap is narrow. A gap is between the last filled and the first empty level there, a defect's included. The smooth cutoff is centred at 570 eV, or 510 eV in HSE06. The film is a bulk cell with no surfaces, whose plane is held at this strain from the same composition's stress-free wurtzite phase (positive is tensile). Its height is free. The cations are in one fixed quasi-random arrangement. Coordinations are Hoppe's effective ones, with their weighted bond lengths. The dopants' and vacancies' sites aren't searched again in the reversed state, so it can differ in energy. Uniform reversal is a climbing elastic band on which the columns of atoms along c are held in step. The atoms are otherwise free. A barrier is its top over the starting state. That top wasn't tested for a second unstable direction, so a lower way may lie beside it. The polarisation is half the charge that a reversal moves along c, by Berry phases. Those phases, and the images' and the reversed state's energies, are at (¼, ¼, ¼). The steepest slope is the field along c at which the band's own path would run downhill throughout. Nothing is relaxed in a field, so it only estimates the intrinsic coercive field. Real films switch by nuclei and moving walls, at lower fields. The free path holds no atoms, and its barrier depends on the cell's size. It was searched with PET-MAD, on which its way between the saddles rests. The other methods have only the saddle that is highest in the main one.", "known_errors": ["The checks against measurements give mean differences, for r²SCAN+rVV10 unless another method is named. Our marks were set beforehand. A value's is in brackets, and changes between compositions or stresses have to be within 50% of their size, with 80% going the right way.", "The polarisation, against the remanent one of AlScN, AlBN, AlYN, AlGdN, GaScN and ZnMgO films: 7% off on 15 values (mark 10%); the changes are 37% off; 6 of 6 go the right way. This met our marks.", "The steepest slope of a uniform reversal's energy against its polarisation, in stress-free cells, against alloy films' coercive fields: 4.0 times as large on 9 values (mark 50%). This missed our marks. In clamped AlScN it's 6 times. Films switch by nuclei and moving walls.", "That slope's relative changes, against those of coercive fields: the changes are 39% off; 12 of 14 go the right way. This met our marks.", "Barriers have no measured values. Other dopants weren't checked, nor the effects of vacancies.", "VASP's r²SCAN+rVV10 differs by 1% on 6 barriers (of 228 meV per formula unit on average).", "In undoped crystals, on 24 barriers (of 409 meV per formula unit on average), the differences from the RPA are 3% for r²SCAN+rVV10, 4% for r²SCAN, 8% for PBEsol, 4% for LDA and 2% for HSE06.", "The free path is searched twice, the second time harder, and the lower sound one is kept. ", "Our DFT code warns that the Berry phases' mesh is coarse, but 2×2×4 k-points changed 7 polarisations by 0.2% at most.", "Another quasi-random arrangement of the dopants changed 12 uniform barriers by 4% on average, and 19 meV per formula unit at most."], "starting_state": {"r²SCAN+rVV10": {"a_A": 3.198, "c_A": 4.984, "c_over_a": 1.559, "mean_u": 0.3879, "least_and_most_buckling_of_a_column_A": [0.38, 0.62], "volume_per_cation_site_A3": 22.07, "by_element": {"Al": {"coordination": 4.0, "bond_A": 1.908, "bader_charge_e": 2.49}, "Y": {"coordination": 4.1, "bond_A": 2.204, "bader_charge_e": 1.98}, "N": {"coordination": 3.8, "bond_A": 1.915, "bader_charge_e": -2.45}}, "mean_stress_in_the_plane_GPa": 4.0}, "gap_eV": {"r²SCAN+rVV10": 4.11, "HSE06": 4.88}}, "uniform_reversal": {"by the layered hexagonal structure": {"motion": "Each buckled layer flattens, and buckles the other way.", "barrier_meV_per_formula_unit": {"r²SCAN+rVV10": 336.8, "r²SCAN": 342.5, "PBEsol": 296.8, "LDA": 302.0, "HSE06": 331.4}, "polarisation_uC_per_cm2": {"r²SCAN+rVV10": 121.8, "r²SCAN": 121.8, "PBEsol": 120.5, "LDA": 122.2}, "steepest_slope_as_a_field_there_and_back_MV_per_cm": {"r²SCAN+rVV10": [31.3, 31.2], "r²SCAN": [31.4, 31.3], "PBEsol": [28.1, 28.0], "LDA": [29.1, 29.0]}, "reversed_state's_energy_meV_per_formula_unit": {"r²SCAN+rVV10": 0.6, "r²SCAN": 0.6, "PBEsol": 0.4, "LDA": 0.4}, "r²SCAN+rVV10": {"anions'_mean_travel_against_the_cations_A": 1.117, "effective_charge_of_an_anion_over_that_travel_e": -3.0, "images": {"charge_switched_uC_per_cm2": [0.0, 8.0, 19.4, 35.6, 58.9, 88.9, 121.8, 154.6, 184.7, 208.1, 224.6, 235.8, 243.7], "energy_meV_per_formula_unit": [0.0, 17.7, 64.4, 133.2, 221.2, 303.7, 336.9, 304.0, 221.8, 133.4, 63.7, 17.6, 0.6], "largest_force_left_eV_per_A": 0.03}}, "top": {"r²SCAN+rVV10": {"a_A": 3.198, "c_A": 4.459, "c_over_a": 1.394, "mean_u": 0.5, "least_and_most_buckling_of_a_column_A": [-0.01, 0.01], "volume_per_cation_site_A3": 19.75, "by_element": {"Al": {"coordination": 3.7, "bond_A": 1.856, "bader_charge_e": 2.52}, "Y": {"coordination": 4.5, "bond_A": 2.157, "bader_charge_e": 1.94}, "N": {"coordination": 3.5, "bond_A": 1.862, "bader_charge_e": -2.47}}, "mean_stress_in_the_plane_GPa": -23.7}, "gap_eV": {"r²SCAN+rVV10": 3.1, "HSE06": 3.82}}}}, "lowest_free_path_found": {"search": "PET-MAD relaxed 10 paths, towards 1 reversed state. The one that was kept, by its r²SCAN+rVV10 top, began as the route by the layered hexagonal structure, taken by single columns. It has 21 high summits in PET-MAD, of which r²SCAN+rVV10 refined 1.", "barrier_meV_per_formula_unit": {"r²SCAN+rVV10": 68.6, "r²SCAN": 65.5, "PBEsol": 67.2, "LDA": 69.9, "HSE06": 65.7}, "r²SCAN+rVV10": {"barrier_eV_per_cell": 3.29, "barrier_over_the_lowest_uniform_one": 0.2, "columns_at_the_top": {"under a fifth of the way": 16, "on their way": 1, "over four fifths of the way": 7}}, "top": {"r²SCAN+rVV10": {"a_A": 3.198, "c_A": 5.044, "c_over_a": 1.577, "mean_u": 0.459, "least_and_most_buckling_of_a_column_A": [-0.64, 0.64], "volume_per_cation_site_A3": 22.34, "by_element": {"Al": {"coordination": 3.9, "bond_A": 1.9, "bader_charge_e": 2.5}, "Y": {"coordination": 4.2, "bond_A": 2.216, "bader_charge_e": 2.0}, "N": {"coordination": 3.8, "bond_A": 1.907, "bader_charge_e": -2.45}}, "mean_stress_in_the_plane_GPa": 2.6}, "gap_eV": {"r²SCAN+rVV10": 3.79, "HSE06": 4.5}}}, "changes": {"from": "AlN with Y on 8.33% of the cation sites, as a (0001) film at 0% biaxial strain", "the barrier to uniform reversal by the layered hexagonal structure, in meV per formula unit": {"r²SCAN+rVV10": -71.2, "r²SCAN": -69.6, "PBEsol": -69.7, "LDA": -72.9, "HSE06": -70.1, "methods_agree_on_the_sign": "yes"}, "the barrier on the lowest free path found, in meV per formula unit": {"r²SCAN+rVV10": -6.2, "r²SCAN": -5.7, "PBEsol": -6.6, "LDA": -6.9, "HSE06": -6.0, "methods_agree_on_the_sign": "yes"}, "the polarisation that reverses by the layered hexagonal structure, in μC/cm²": {"r²SCAN+rVV10": -5.1, "r²SCAN": -4.9, "PBEsol": -5.2, "LDA": -5.5, "methods_agree_on_the_sign": "yes"}}, "r²SCAN+rVV10_structure_at_the_top_by_the_layered_hexagonal_structure": {"cell_A": [[9.594, 0.0, 0.0], [0.0, 11.078, 0.0], [0.0, 0.0, 8.918]], "fractional_positions": {"Al": "0.9988 0.0027 0.9726; 0.1646 0.2510 0.9728; 0.0021 0.1677 0.2175; 0.1616 0.4172 0.2103; 0.9925 0.0027 0.4715; 0.1603 0.2513 0.4705; 0.0001 0.1681 0.7262; 0.1594 0.4164 0.7317; 0.9975 0.5000 0.9706; 0.1621 0.7505 0.9703; 0.0035 0.6656 0.2177; 0.1607 0.9147 0.2115; 0.9915 0.4993 0.4734; 0.1573 0.7513 0.4741; 0.0001 0.6641 0.7270; 0.1591 0.9164 0.7323; 0.3303 0.9992 0.9722; 0.5019 0.2434 0.9819; 0.3289 0.1688 0.2100; 0.5017 0.4097 0.2155; 0.5067 0.2444 0.4604; 0.3289 0.1631 0.7342; 0.3306 0.5021 0.9741; 0.4996 0.7527 0.9617; 0.3282 0.6728 0.2073; 0.4994 0.9225 0.2099; 0.5044 0.7536 0.4851; 0.3276 0.6754 0.7355; 0.5035 0.9195 0.7342; 0.6704 0.9992 0.9711; 0.8342 0.2481 0.9738; 0.6706 0.1635 0.2173; 0.8379 0.4096 0.2169; 0.6755 0.9996 0.4731; 0.8343 0.2483 0.4697; 0.6722 0.1592 0.7260; 0.8391 0.4133 0.7270; 0.6718 0.4980 0.9722; 0.8374 0.7524 0.9641; 0.8384 0.9217 0.2185; 0.6768 0.4973 0.4723; 0.8388 0.7530 0.4825; 0.6719 0.6702 0.7258; 0.8375 0.9182 0.7263", "Y": "0.3311 0.9977 0.4717; 0.5020 0.4095 0.7243; 0.3290 0.5052 0.4672; 0.6674 0.6697 0.2230", "N": "0.0009 0.0053 0.2152; 0.1647 0.2519 0.2138; 0.9997 0.1653 0.4744; 0.1424 0.4096 0.4673; 0.9994 0.0038 0.7288; 0.1666 0.2512 0.7294; 0.9997 0.1680 0.9693; 0.1642 0.4172 0.9759; 0.9966 0.5014 0.2155; 0.1636 0.7493 0.2135; 0.9990 0.6618 0.4773; 0.1392 0.9089 0.4693; 0.9985 0.4991 0.7284; 0.1605 0.7532 0.7310; 0.9982 0.6650 0.9676; 0.1629 0.9167 0.9748; 0.3293 0.0019 0.2096; 0.5002 0.2425 0.2144; 0.3315 0.1894 0.4699; 0.5219 0.4069 0.4594; 0.3282 0.9959 0.7346; 0.5019 0.2210 0.7264; 0.3306 0.1669 0.9740; 0.4994 0.4137 0.9802; 0.3332 0.5026 0.2087; 0.4796 0.7635 0.2152; 0.3315 0.6954 0.4759; 0.5245 0.9114 0.4771; 0.3126 0.5115 0.7333; 0.5008 0.7510 0.7315; 0.3318 0.6701 0.9682; 0.5008 0.9201 0.9666; 0.6689 0.9977 0.2143; 0.8366 0.2458 0.2222; 0.6711 0.1625 0.4661; 0.8348 0.4123 0.4720; 0.6723 0.9966 0.7301; 0.8322 0.2483 0.7213; 0.6706 0.1650 0.9770; 0.8361 0.4121 0.9718; 0.6706 0.4801 0.2132; 0.8566 0.7624 0.2250; 0.6690 0.6646 0.4849; 0.8347 0.9174 0.4747; 0.6884 0.5082 0.7301; 0.8381 0.7535 0.7212; 0.6691 0.6686 0.9628; 0.8358 0.9167 0.9703"}}, "run_times": ["one route's r²SCAN+rVV10 relaxations and elastic bands in our DFT code, with starts and steps from PET-MAD (96 atoms): 481 s on 8 vCPUs (AMD EPYC 9755).", "a search for paths with PET-MAD, and its r²SCAN+rVV10 saddles in our DFT code, 2 runs (96 atoms): 2,683 to 4,393 s each on 16 vCPUs (AMD EPYC 9755, Intel Xeon 6975P-C).", "r²SCAN+rVV10 single points in our DFT code, with a search for lower electronic states and Bader charges (96 atoms): 383 s on 8 vCPUs (AMD EPYC 9755).", "the phases, bands and saddle relaxed again in r²SCAN, in our DFT code, with steps from PET-MAD (96 atoms): 346 s on 8 vCPUs (AMD EPYC 9755).", "r²SCAN single points in our DFT code, with a search for lower electronic states (96 atoms): 156 s on 8 vCPUs (AMD EPYC 9755).", "the phases, bands and saddle relaxed again in PBEsol, in our DFT code, with steps from PET-MAD (96 atoms): 267 s on 8 vCPUs (AMD EPYC 9755).", "PBEsol single points in our DFT code, with a search for lower electronic states (96 atoms): 35 s on 8 vCPUs (AMD EPYC 9755).", "the phases, bands and saddle relaxed again in LDA, in our DFT code, with steps from PET-MAD (96 atoms): 327 s on 8 vCPUs (AMD EPYC 9755).", "LDA single points in our DFT code, with a search for lower electronic states (96 atoms): 31 s on 8 vCPUs (AMD EPYC 9755).", "HSE06 single points in our DFT code, with a search for lower electronic states (96 atoms): 21 s on one H100.", "r²SCAN+rVV10 single points in our DFT code, with a search for lower electronic states and Berry phases (96 atoms): 390 s on 8 vCPUs (AMD EPYC 9755).", "r²SCAN single points in our DFT code, with a search for lower electronic states and Berry phases (96 atoms): 322 s on 8 vCPUs (AMD EPYC 9755).", "PBEsol single points in our DFT code, with a search for lower electronic states and Berry phases (96 atoms): 73 s on 8 vCPUs (AMD EPYC 9755).", "LDA single points in our DFT code, with a search for lower electronic states and Berry phases (96 atoms): 63 s on 8 vCPUs (AMD EPYC 9755)."]}